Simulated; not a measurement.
{"formula": "NaGdCu2F8", "space_group": "I422", "property": "magnetic ground state among collinear orders", "method": {"name": "r²SCAN", "program": "dft", "known_error": "On compounds whose moments are Gd's in our tests, it told rightly whether a magnet has a net moment or is an antiferromagnet in 74 of 88, and gave a net moment to 14 of the 68 antiferromagnets. Its competing phases and elements may have used any of our builds. Put on one zero, their energies agreed within 0.13 meV per atom in nine of ten, but about one magnetic run in fifty ended in another state."}, "notes": ["The moments are spins alone, and a site's is that within a sphere whose radius is about 0.4 of its atom's shortest bond."], "caution": "Some of these results are doubtful; see the notes after them.", "structure": {"cell": {"a": 5.396, "c": 10.324}, "sites": [["Na", "2a", 0, 0, 0], ["Gd", "2b", 0, 0, 0.5], ["Cu", "4d", 0, 0.5, 0.25], ["F", "16k", 0.1711, 0.3147, 0.6227]], "relaxed_in": "r²SCAN", "starting_structure": "a calculated one from the Materials Project"}, "values": {"magnetic_order": "ferrimagnetic", "kind_of_order_is_decided_in_this_method": false, "net_moment_μB_per_formula_unit": 5.0, "magnetisation_T": 0.39, "site_moments_μB": {"Gd": 6.87, "Cu": -0.77, "F": -0.06}, "list_of_orders": [{"order": "the ground state's order (spins opposed in none of the Cu–Cu pairs at 3.82 Å, none at 5.16 Å and all of the Cu–Gd pairs at 3.73 Å)", "energy_meV_per_magnetic_atom": -2.0}, {"order": "spins opposed in none of the Cu–Cu pairs at 3.82 Å, all at 5.16 Å and half of the Cu–Gd pairs at 3.73 Å", "energy_meV_per_magnetic_atom": -2.0}, {"order": "spins opposed in half of the Cu–Cu pairs at 3.82 Å, half at 5.16 Å and 3/4 of the Cu–Gd pairs at 3.73 Å", "energy_meV_per_magnetic_atom": -1.9}, {"order": "spins opposed in all of the Cu–Cu pairs at 3.82 Å, none at 5.16 Å and half of the Cu–Gd pairs at 3.73 Å", "energy_meV_per_magnetic_atom": -1.8}, {"order": "parallel spins", "energy_meV_per_magnetic_atom": 0}]}, "ground_state": {"method": "r²SCAN", "program": "dft", "energy_above_hull_meV_per_atom": 0}, "notes_on_the_results": {"notes": ["By their coarse meshes of k-points, the list's energies can be several meV off.", "The magnetic order is undecided, since the lowest states are too close to rank with confidence. One of them has opposed spins and no net moment, and the values are for another. Spins are opposed in all of the Cu–Gd pairs at 3.73 Å and in none of the Cu–Cu pairs at 3.82 Å.", "This is the lowest state found from nine collinear starts. The list's distances and energies, per Gd or Cu atom, are from rougher runs with fewer k-points, on the structure relaxed from parallel spins. With the full k-points, and relaxed only where that promised a gain, this state lies 2.0 meV per Gd or Cu atom below parallel spins. Relaxing this order promised next to no gain, so its structure is the one to which the parallel start relaxed. The gap depends on the order: in r²SCAN and on the same k-points, another state, with opposed spins and no net moment, has a gap that is 0.20 eV wider. The list leaves out further states, from −1.5 up.", "Without a U, the gap in r²SCAN of a compound with moments on an open d shell can be several times too narrow."]}}